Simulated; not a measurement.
{"material": "amorphous Zr₁O₁.₄₅N₀.₃₆ on GaN", "family": "amorphous insulators on GaN and silicon carbide", "design": {"channel": "GaN", "host": "Zr", "guest": "Zr", "share": 0.4, "nitrogen": 0.2}, "what": "one cell of amorphous Zr₁O₁.₄₅N₀.₃₆", "formula": "Zr36N14O51", "method": "Quenched from the melt with the learned potential PET-MAD, which also gave the vibrations, and relaxed with its cell in r²SCAN (our DFT code). The gap with vibrations is from one snapshot, so its difference from the gap at rest is noisy. A gap is at Γ. It passes over one filled level for every 20 anions, and up to as many empty ones that are spread over fewer than ten atoms. The optical permittivity is from r²SCAN in VASP.", "check_against_measurements": {"summary": "Barriers for holes were compared with 18 photoemission values from three groups, mostly of simple oxides on GaN. A change of insulator within one group's values was 0.63 eV off, against 1.03 eV for predicting no change, but among the metal oxides alone it was hardly better than predicting no change. Barriers for electrons failed the same check (1.6 eV off, no better than no change), and oxynitrides, the interface's own dipole and the other properties are unchecked.", "properties": {"barrier for holes": {"bar": "missed, with an error in a change of 0.63 eV, where 0.5 was allowed and predicting no change gives 1.03", "least_change_taken_as_resolved": "0.65 eV"}}, "failed": {"barrier for electrons": "an error in a change of 1.63 eV, against a bar of 0.50 and 1.60 for predicting no change"}}, "known_limit": "Against 12 measured cases on GaN and SiC, ten of this method's conduction edges were within about 0.8 eV, as often high as low. MgO's was about 3 eV too low, and that of an oxide of Al and Ti 1.5 eV too high. So a change in the barrier for electrons between insulators was no better than predicting none.", "caveats": ["By our own rule, a cell is partly crystallised if its cations' strongest Bragg peak is over half a perfect crystal's. Glassy ones have 0.15 to 0.4 of it, and some lie between.", "The hybrid's gaps of these glasses can miss those of real films by about 2 eV either way. Silica's is 9.9 eV against a measured 8.9 (Afanas'ev and Stesmans, 2000), and MgO's barriers on GaN are 2.3 eV for holes and 0.1 for electrons, against a measured 1.2 and 2.8 (Supardan and colleagues, 2019)."], "quench_ps": 13.8, "partly_crystallised": false, "density_g_cm3": 5.217, "optical_permittivity_zz": 5.218, "gap_ev": {"r2scan": 3.402, "hse06": 4.254, "dielectric_dependent_pbe0": 4.528, "dielectric_dependent_pbe0_with_vibrations": 4.247}, "cations": {"Zr": {"anions_around": 6.028, "median_bond_angstrom": 2.134}}, "largest_force_left_ev_angstrom": 0.043, "structure_from_learned_potential": {"lattice_angstrom": [[11.099, 0.0, 0.0], [0.0, 11.099, 0.0], [0.0, 0.0, 11.099]], "sites_fractional": [["O", 0.1711, 0.2953, 0.7673], ["Zr", 0.5618, 0.5113, 0.743], ["Zr", 0.8344, 0.1477, 0.7599], ["O", 0.8326, 0.7848, 0.2269], ["Zr", 0.604, 0.4841, 0.4187], ["N", 0.505, 0.0738, 0.6424], ["O", 0.7184, 0.3358, 0.3431], ["Zr", 0.8462, 0.195, 0.0978], ["O", 0.0287, 0.6993, 0.4356], ["O", 0.987, 0.841, 0.688], ["Zr", 0.0351, 0.2913, 0.9045], ["O", 0.5602, 0.459, 0.2401], ["O", 0.6229, 0.0748, 0.3083], ["O", 0.2555, 0.1724, 0.5554], ["Zr", 0.4818, 0.7316, 0.5465], ["Zr", 0.3478, 0.6656, 0.2285], ["O", 0.241, 0.0036, 0.9534], ["O", 0.7463, 0.8123, 0.9073], ["Zr", 0.2782, 0.1646, 0.1003], ["O", 0.5852, 0.0628, 0.9011], ["N", 0.0151, 0.88, 0.9721], ["Zr", 0.069, 0.073, 0.3123], ["N", 0.4976, 0.4242, 0.9205], ["O", 0.9267, 0.6699, 0.8455], ["N", 0.8933, 0.1665, 0.9262], ["O", 0.8381, 0.6548, 0.5814], ["O", 0.4633, 0.862, 0.9134], ["O", 0.7652, 0.0127, 0.0807], ["O", 0.4977, 0.6626, 0.3597], ["O", 0.3958, 0.1971, 0.9196], ["Zr", 0.8062, 0.7668, 0.733], ["Zr", 0.6314, 0.9142, 0.9965], ["Zr", 0.4694, 0.9552, 0.2735], ["N", 0.9428, 0.3875, 0.5038], ["O", 0.0533, 0.5421, 0.6477], ["O", 0.7888, 0.9643, 0.7033], ["O", 0.318, 0.8453, 0.2905], ["Zr", 0.8555, 0.7313, 0.4112], ["O", 0.9836, 0.3192, 0.0882], ["Zr", 0.8602, 0.4776, 0.6471], ["O", 0.7562, 0.6213, 0.07], ["O", 0.6893, 0.414, 0.5811], ["N", 0.2808, 0.5078, 0.1569], ["O", 0.4984, 0.3088, 0.4393], ["Zr", 0.0976, 0.6066, 0.8071], ["Zr", 0.0863, 0.5134, 0.4429], ["N", 0.2033, 0.7624, 0.8203], ["Zr", 0.5868, 0.2499, 0.2533], ["Zr", 0.3141, 0.2596, 0.4086], ["Zr", 0.3509, 0.0095, 0.5562], ["O", 0.0372, 0.479, 0.2797], ["Zr", 0.3251, 0.3583, 0.8373], ["Zr", 0.3502, 0.7055, 0.9], ["O", 0.0455, 0.6492, 0.0841], ["Zr", 0.1492, 0.886, 0.089], ["O", 0.2691, 0.5325, 0.8644], ["O", 0.1978, 0.2136, 0.2778], ["Zr", 0.0995, 0.4756, 0.1129], ["Zr", 0.583, 0.2498, 0.9294], ["O", 0.2822, 0.7562, 0.072], ["N", 0.6691, 0.2603, 0.0896], ["N", 0.0149, 0.092, 0.7134], ["N", 0.8894, 0.1154, 0.2683], ["Zr", 0.9614, 0.988, 0.5712], ["Zr", 0.5815, 0.2437, 0.6089], ["O", 0.3194, 0.815, 0.5466], ["O", 0.0403, 0.4704, 0.9212], ["Zr", 0.4433, 0.4491, 0.0997], ["O", 0.4491, 0.3506, 0.6983], ["Zr", 0.661, 0.9729, 0.5603], ["Zr", 0.6493, 0.6686, 0.1969], ["O", 0.5099, 0.5515, 0.5606], ["Zr", 0.0799, 0.2622, 0.6037], ["Zr", 0.1811, 0.8021, 0.41], ["Zr", 0.1046, 0.9269, 0.8131], ["O", 0.2106, 0.3096, 0.0026], ["O", 0.1265, 0.0688, 0.1319], ["N", 0.0095, 0.151, 0.4737], ["O", 0.4643, 0.6621, 0.753], ["Zr", 0.3982, 0.0202, 0.8528], ["O", 0.4151, 0.0432, 0.1269], ["N", 0.7458, 0.1528, 0.559], ["Zr", 0.8497, 0.2404, 0.4292], ["N", 0.6024, 0.8552, 0.1792], ["N", 0.8135, 0.9073, 0.4487], ["O", 0.4884, 0.6329, 0.1019], ["O", 0.1292, 0.9572, 0.4886], ["Zr", 0.7684, 0.9602, 0.2561], ["O", 0.9309, 0.3229, 0.738], ["O", 0.4122, 0.2794, 0.1887], ["O", 0.7294, 0.6066, 0.3602], ["O", 0.5167, 0.9008, 0.4587], ["O", 0.0817, 0.8872, 0.2674], ["O", 0.7266, 0.5705, 0.764], ["O", 0.6765, 0.2674, 0.7758], ["Zr", 0.8987, 0.7283, 0.0206], ["O", 0.1998, 0.3802, 0.4915], ["O", 0.3775, 0.0834, 0.3834], ["O", 0.2752, 0.9901, 0.7244], ["O", 0.2388, 0.6274, 0.3803], ["O", 0.6358, 0.7972, 0.632]]}, "structure_after_r2scan": {"lattice_angstrom": [[10.908, -0.166, 0.073], [-0.166, 11.189, 0.137], [0.073, 0.137, 11.208]], "sites_fractional": [["O", 0.1725, 0.2977, 0.7643], ["Zr", 0.5579, 0.5129, 0.7395], ["Zr", 0.8283, 0.1422, 0.7605], ["O", 0.8217, 0.7865, 0.2414], ["Zr", 0.5982, 0.4835, 0.4223], ["N", 0.5017, 0.0695, 0.6499], ["O", 0.7183, 0.3376, 0.3486], ["Zr", 0.847, 0.1916, 0.0976], ["O", 0.0247, 0.6921, 0.4284], ["O", 0.9849, 0.8437, 0.6901], ["Zr", 0.0327, 0.2932, 0.8996], ["O", 0.5624, 0.4624, 0.2443], ["O", 0.6243, 0.0786, 0.3074], ["O", 0.256, 0.1715, 0.5581], ["Zr", 0.4765, 0.7298, 0.5475], ["Zr", 0.3501, 0.6693, 0.2235], ["O", 0.2434, 0.9995, 0.9496], ["O", 0.7462, 0.8088, 0.9089], ["Zr", 0.2818, 0.1683, 0.0997], ["O", 0.594, 0.0659, 0.9054], ["N", 0.0149, 0.8779, 0.9752], ["Zr", 0.0706, 0.0716, 0.3111], ["N", 0.5016, 0.4248, 0.9194], ["O", 0.9295, 0.6672, 0.8433], ["N", 0.8847, 0.1718, 0.9241], ["O", 0.8421, 0.6551, 0.5886], ["O", 0.4667, 0.8649, 0.9071], ["O", 0.7718, 0.0096, 0.0828], ["O", 0.4997, 0.6647, 0.3573], ["O", 0.4002, 0.195, 0.919], ["Zr", 0.8034, 0.7633, 0.7349], ["Zr", 0.6342, 0.9135, 0.9984], ["Zr", 0.4684, 0.9595, 0.2758], ["N", 0.9402, 0.3849, 0.5048], ["O", 0.0546, 0.541, 0.6416], ["O", 0.7834, 0.9627, 0.7062], ["O", 0.3181, 0.8439, 0.2876], ["Zr", 0.8516, 0.7353, 0.4221], ["O", 0.9864, 0.3155, 0.0837], ["Zr", 0.8596, 0.474, 0.646], ["O", 0.7574, 0.6212, 0.0813], ["O", 0.682, 0.4188, 0.5843], ["N", 0.2844, 0.5114, 0.1487], ["O", 0.4951, 0.3076, 0.4422], ["Zr", 0.101, 0.6024, 0.7992], ["Zr", 0.0851, 0.5093, 0.436], ["N", 0.2025, 0.7605, 0.8228], ["Zr", 0.5881, 0.2546, 0.2548], ["Zr", 0.3114, 0.2579, 0.4089], ["Zr", 0.3442, 0.0063, 0.5566], ["O", 0.0398, 0.4658, 0.2769], ["Zr", 0.3256, 0.358, 0.8423], ["Zr", 0.3519, 0.7065, 0.8992], ["O", 0.0427, 0.6419, 0.0859], ["Zr", 0.1529, 0.8894, 0.0883], ["O", 0.2729, 0.5335, 0.8574], ["O", 0.1995, 0.2125, 0.2742], ["Zr", 0.1004, 0.4727, 0.11], ["Zr", 0.5895, 0.2525, 0.9317], ["O", 0.2855, 0.7605, 0.0707], ["N", 0.6721, 0.2626, 0.0927], ["N", 0.0118, 0.0954, 0.7137], ["N", 0.8914, 0.1163, 0.2685], ["Zr", 0.9627, 0.9918, 0.5728], ["Zr", 0.5773, 0.2433, 0.6127], ["O", 0.3114, 0.8118, 0.5453], ["O", 0.0404, 0.4704, 0.9183], ["Zr", 0.4517, 0.4565, 0.0986], ["O", 0.4489, 0.3482, 0.7009], ["Zr", 0.6598, 0.973, 0.5631], ["Zr", 0.6538, 0.674, 0.2088], ["O", 0.4997, 0.5515, 0.5593], ["Zr", 0.0799, 0.262, 0.6043], ["Zr", 0.1781, 0.8002, 0.4069], ["Zr", 0.105, 0.9237, 0.8152], ["O", 0.2127, 0.3091, 0.9981], ["O", 0.1269, 0.0694, 0.1294], ["N", 0.0128, 0.1526, 0.4719], ["O", 0.4642, 0.6657, 0.748], ["Zr", 0.4051, 0.023, 0.8455], ["O", 0.4134, 0.0474, 0.1315], ["N", 0.7435, 0.1544, 0.5607], ["Zr", 0.8509, 0.2383, 0.4261], ["N", 0.5988, 0.8592, 0.1815], ["N", 0.8165, 0.9147, 0.4522], ["O", 0.4957, 0.6374, 0.1024], ["O", 0.129, 0.9565, 0.4839], ["Zr", 0.7671, 0.9612, 0.2594], ["O", 0.9297, 0.3228, 0.7372], ["O", 0.4148, 0.285, 0.1858], ["O", 0.7311, 0.6049, 0.3708], ["O", 0.5133, 0.9042, 0.4624], ["O", 0.0817, 0.8876, 0.2662], ["O", 0.7258, 0.5686, 0.7662], ["O", 0.6758, 0.2657, 0.7731], ["Zr", 0.9008, 0.7193, 0.0131], ["O", 0.2003, 0.3794, 0.4862], ["O", 0.3739, 0.083, 0.3854], ["O", 0.2716, 0.9875, 0.7245], ["O", 0.2381, 0.6286, 0.3742], ["O", 0.6386, 0.7921, 0.6236]]}, "run_times": ["r²SCAN and HSE06 on the channel's crystal in our DFT code (4 atoms): 11 s on 16 vCPUs (Intel Xeon).", "melt, quench and vibrations of the glass with PET-MAD, 6 runs (101 atoms): 2,112 to 2,162 s each on 4 vCPUs (AMD EPYC).", "r²SCAN relaxation of the glass in our DFT code, 6 runs (101 atoms): 88 to 740 s each on 16 vCPUs (AMD EPYC).", "levels of the glass in our DFT code, once with HSE06 and twice with dielectric-dependent PBE0, 6 runs (101 atoms): 194 to 850 s each on 16 vCPUs (AMD EPYC, Intel Xeon).", "melt and quench of the insulator on the channel with PET-MAD, 10 runs (283 atoms): 1,457 to 4,417 s each on 16 vCPUs (AMD EPYC).", "r²SCAN relaxation of the stack in our DFT code, 10 runs (373 atoms): 389 to 956 s each on 16 vCPUs (AMD EPYC, Intel Xeon)."]}